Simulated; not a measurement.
{"formula": "RbSrNpCl6", "space_group": "P-31c", "property": "refractive index and optical absorption", "method": {"name": "r²SCAN+rVV10 by independent particles, moved to HSE06's gap, without excitons, local fields, phonons or spin–orbit coupling", "program": "dft", "known_error": "We have no test on magnets, and in our tests on 54 other crystals with direct gaps over 1.2 eV, it missed the refractive index measured below the gap by 3% on average."}, "notes": ["In a magnet one shift for all transitions is crude, and those within an ion's own shell, which colour many such crystals, are missing. Its magnetic order, with its orbitals, has less symmetry than the given structure, and so adds to any difference between polarisations. Domains, or warmth, would average that part out. With Np, spin–orbit coupling could lower the edge by anything from almost nothing to about 1.2 eV, and no value from this spectrum is corrected for that. If p, d or f levels of Np form a band edge, spin–orbit coupling mixes them, which can brighten a weak or forbidden transition, though not one that parity forbids, and can shrink the spread between polarisations. r²SCAN+rVV10 misplaces the f levels of Np, so the transitions from or to them are unreliable.", "Spin–orbit coupling, which is left out, splits a partly filled f shell, and may change the gap and this spectrum markedly.", "The onsets share the error of HSE06's gap. We have no test on such magnets, and in our tests on four magnetic dioxides of actinides HSE06 missed the measured gap by 0.3 eV on average.", "The remaining notes are on the crystal's structure and ground state.", "A partly filled 5f shell has several states in r²SCAN, and a calculation can end in one that is up to 0.1 eV per atom above the lowest, with another gap and another ranking of the magnetic orders.", "The ground state's moments on neptunium are the spins alone, without the orbital moments that spin–orbit coupling brings. The real moments on neptunium, and their order, may be quite different, or they may vanish.", "r²SCAN puts the filled 5f levels of neptunium too high and the empty ones too low, so the real gap may be much wider than r²SCAN's, as it was by 1.5 to 2 eV in our tests of three dioxides.", "With spin–orbit coupling a gap in r²SCAN+rVV10 is usually too narrow, so it needn't be nearer the real one than the gap without.", "r²SCAN+rVV10 can choose the wrong magnetic order, or give one to a crystal that really has none."], "caution": "Some of these results are doubtful; see the notes after them.", "values": {"refractive_index_at_long_wavelengths": 1.6, "electronic_permittivity": 2.56, "refractive_index_at_589_nm": 1.62, "refractive_index_at_589_nm_by_polarisation": {"across c": 1.63, "along c": 1.6}, "birefringence_at_long_wavelengths": 0.036, "birefringence_at_589_nm": 0.041, "abbe_number": 45, "onset_of_direct_absorption_at_1_per_μm_eV": 5.17, "onset_above_band_gap_eV": 1.29, "onset_of_direct_absorption_at_10_per_μm_eV": 5.26, "direct_absorption_at_589_nm_per_μm": 0, "efficiency_of_an_ideal_solar_cell_0.5_μm_thick_by_direct_absorption_percent": 0.0}, "structure": {"cell": {"a": 7.471, "c": 12.929}, "sites": [["Rb", "2b", 0, 0, 0], ["Sr", "2c", "1/3", "2/3", 0.25], ["Np", "2d", "2/3", "1/3", 0.25], ["Cl", "12i", 0.0135, 0.3773, 0.6315]], "relaxed_in": "r²SCAN+rVV10", "starting_structure": "a calculated one from the Alexandria database"}, "ground_state": {"method": "r²SCAN+rVV10", "program": "dft", "energy_above_hull_meV_per_atom": 89, "magnetic_order": "antiferromagnetic", "kind_of_order_is_decided_in_this_method": false}, "notes_on_the_results": {"notes": ["Every transition is moved up by 1.93 eV, which makes the least direct gap 3.88 eV, as in HSE06. That is also its band gap.", "The transition across r²SCAN+rVV10's least direct gap is forbidden or nearly so: its Kane energy 2|p|²/m is under 0.01 eV. No transition at that point up to 3.0 eV higher has a mean Kane energy of 1 eV.", "Direct absorption that is under 1 per μm, but can still matter in a thick piece, begins at the least direct gap of 3.88 eV.", "Some polarisation reaches 1 per μm at 4.83 eV, but from 4.90 to 5.16 eV none does, and only at 5.21 eV do they all. By axis, it is first reached at 4.85 eV across c and 5.17 eV along c. In between, the strongest absorption falls back to 0.21 per μm, at 5.06 eV.", "Up to 11 eV, the mean ε₂, smoothed by 0.1 eV, has peaks of 1.5 at 5.4 eV, 0.42 at 7.2 eV, 3.2 at 8.8 eV and 3.3 at 10.7 eV.", "The order of its spins splits polarisations that the given structure makes alike, so the spread of the onsets is unsure, and the birefringence may owe something to that order.", "A weaker band lies below the main absorption, and the onset at 1 per μm may be either's.", "The remaining notes are on the crystal's structure and ground state.", "The magnetic order is undecided, since the orders that were compared may have ended in different structures or states.", "In its magnetic order, a distortion strains the crystal by up to 0.6% and shifts atoms by up to 0.03 Å, which is averaged out in the structure that is given.", "The ground state's band edges weren't searched for again with spin–orbit coupling, so its gap with that may be too wide."]}, "run_times": {"this_property": ["HSE06 single point with band energies, 2 runs (36 atoms, 4 k-points, bands at 6 k-points, spin-polarised): 26 to 27 min each on 32 vCPUs (Intel Xeon).", "PBEsol+U single point, 2 runs (36 atoms, 2 k-points, spin-polarised): 36 s to 11 min each on 4 vCPUs (Intel Xeon).", "PBEsol+U search for the lowest filling of the orbitals (36 atoms, 2 k-points, spin-polarised, light settings): 10 min on 4 vCPUs (Intel Xeon).", "r²SCAN+rVV10 single point with independent-particle optics, with its SCF unconverged, 2 runs (36 atoms, 45 k-points, spin-polarised): 9.1 min (1 k-point for the optics, 140 empty bands) and 10 min (280 empty bands) on 16 vCPUs (Intel Xeon).", "r²SCAN+rVV10 single point with independent-particle optics, 2 runs (36 atoms, 45 k-points, spin-polarised): 4.7 min (1 k-point for the optics, 140 empty bands) and 92 min (280 empty bands, k·p interpolation between the k-points) on 16 vCPUs (Intel Xeon).", "Together these used 61 vCPU-hours."]}}